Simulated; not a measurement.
{"material": "amorphous Si₈₁Na₁₁B₈ oxide", "family": "silicate glasses and oxynitrides", "design": {"base": "Si", "second": "B", "second_percent": 8, "third": "Na", "third_percent": 11, "fourth": null, "fourth_percent": 0, "nitrogen": 0}, "nominal_atomic_percent": {"B": 2.86, "Na": 3.94, "O": 64.22, "Si": 28.98}, "method": "One cell of this glass, which learned potentials quenched from the melt and DFT then relaxed. One cell's values scatter about the glass's. Springs kept the hot anions from pairing. So fast a quench leaves more disorder than a real glass has, and the composition may really crystallise or unmix. VASP then calculated the cells in r²SCAN+rVV10 at one k-point, without spin. A cell counts as relaxed if no force is over 0.15 eV/Å. A learned potential proposes how the ions follow a strain or a field, and directions in which it slides are pinned. That can leave one cell's modulus a fifth too high. The moduli are Voigt's averages, an upper bound. Neighbours are counted within 1.32 times the cation's usual distance to its three nearest anions, and their means are over the cations. The mean bond length averages each kind of bond's median. The formation energy is from the elements' crystals and molecules, whose runs had their own cutoff and k-meshes, with no correction. The electrons' responses are plain r²SCAN's. The spectrum is of independent electrons on a finer mesh, with the empty bands raised by HSE06's shift. Tauc's line is fitted where α is 30,000 to 200,000 per cm, and no gap is given where it ends well below the cells' lowest transitions. The index is at 633 nm, from ε∞ in a finite field, with that spectrum's dispersion.", "check_against_measurements": {"summary": "Against measurements on dense films and bulk glasses of oxides and oxynitrides, this method's mean error, and its root-mean-square error in a change, were: density 1% low and 5% (45 cases); Young's modulus 18% low and 21% (29 cases); index 1% high and 3% (34 cases); dielectric constant κ 3% low and 37% (76 cases); Tauc gap 13% low and 23% (31 cases, and 1 with no value). Over amorphous materials of all sorts, they were 1% high and 2% for 50 bond lengths, and 1% high and 13% for 53 coordination numbers. No formation energy or thermal conductivity was compared.", "properties": {"density": {"bar": "met", "least_change_taken_as_resolved": "12%"}, "Young's modulus": {"bar": "missed, with an error in a change of 21% (23% among films), against a bar of 11% and 64% for predicting no change", "least_change_taken_as_resolved": "26%"}, "refractive index": {"bar": "missed, with an error in a change of 4.1% among films, against a bar of 3.5% and 19% for predicting no change", "least_change_taken_as_resolved": "7%"}, "dielectric constant κ": {"bar": "missed, with an error in a change of 37% (45% among films), against a bar of 15% and 90% for predicting no change", "least_change_taken_as_resolved": "57%"}, "Tauc gap": {"bar": "missed, with an error in a change of 23%, against a bar of 9% and 39% for predicting no change", "least_change_taken_as_resolved": "26%"}, "mean bond length": {"bar": "missed, with an error in a change of 2.7% among films, against a bar of 2% and 22% for predicting no change", "least_change_taken_as_resolved": "4%"}, "mean coordination number": {"bar": "missed, with an error in a change of 13% (15% among films), against a bar of 10% and 69% for predicting no change", "least_change_taken_as_resolved": "17%"}}}, "atoms_in_the_cell": {"B": 3, "Na": 5, "O": 65, "Si": 29}, "density_g_per_cm3": 2.334, "youngs_modulus_gpa": 51.172, "mean_coordination": 4.081, "mean_bond_length_angstrom": 1.748, "formation_energy_ev_per_atom": -2.899, "bulk_modulus_gpa": 26.273, "shear_modulus_gpa": 21.768, "failures": [], "structure_from_the_learned_potential": {"cubic_cell_side_angstrom": 11.336, "positions_angstrom": {"B": [[1.976, 3.912, 3.026], [1.474, 4.466, 7.188], [8.83, 8.792, 10.205]], "Na": [[6.145, 4.275, 7.9], [3.207, 1.447, 1.607], [10.583, 2.547, 2.203], [6.468, 2.151, 3.46], [9.096, 0.391, 3.964]], "O": [[4.325, 6.341, 5.195], [0.71, 1.03, 8.088], [7.333, 5.617, 1.2], [7.864, 5.361, 3.774], [5.116, 1.928, 10.24], [0.717, 4.442, 2.454], [5.654, 0.379, 8.135], [2.988, 6.433, 9.676], [0.453, 9.274, 2.922], [0.573, 6.82, 3.631], [5.665, 1.394, 5.743], [5.507, 8.519, 3.139], [0.458, 1.204, 5.418], [6.46, 7.896, 5.855], [1.783, 8.369, 11.255], [2.37, 7.993, 7.741], [1.291, 3.214, 6.7], [10.33, 4.797, 4.445], [8.281, 3.837, 5.909], [10.649, 7.134, 7.882], [4.464, 3.756, 5.467], [4.789, 6.89, 7.663], [9.232, 9.067, 8.928], [3.07, 3.835, 2.013], [6.978, 10.4, 6.703], [1.535, 8.615, 5.253], [1.325, 10.359, 9.668], [6.988, 3.245, 0.159], [7.635, 9.648, 4.292], [4.044, 8.866, 6.008], [10.097, 2.417, 7.127], [7.38, 2.141, 7.755], [5.384, 1.625, 1.57], [2.86, 8.2, 2.989], [3.159, 0.672, 9.02], [8.047, 6.866, 8.11], [3.087, 1.463, 5.424], [2.395, 4.759, 4.132], [2.421, 5.955, 0.739], [7.205, 10.205, 1.887], [8.715, 2.821, 3.504], [10.723, 0.406, 2.588], [4.493, 8.127, 0.791], [4.886, 4.837, 0.275], [8.931, 8.616, 6.335], [4.407, 6.154, 2.431], [8.165, 1.043, 5.855], [2.147, 10.467, 7.079], [9.856, 5.912, 2.146], [7.971, 7.73, 2.533], [4.31, 2.549, 7.704], [8.523, 7.495, 10.594], [1.234, 10.835, 0.958], [6.941, 5.373, 9.985], [6.108, 9.801, 10.876], [8.708, 9.811, 11.09], [2.525, 5.2, 6.713], [1.894, 0.025, 3.489], [7.323, 0.727, 11.31], [0.436, 6.42, 10.279], [1.702, 2.534, 3.402], [9.607, 5.309, 9.475], [4.291, 8.656, 9.494], [3.502, 10.371, 11.276], [0.63, 4.897, 8.165]], "Si": [[4.605, 1.357, 8.828], [8.558, 2.408, 6.651], [1.915, 9.978, 11.127], [4.932, 7.507, 6.138], [4.329, 2.252, 6.082], [6.735, 0.709, 6.879], [0.272, 1.959, 6.847], [3.62, 7.47, 8.634], [1.38, 8.206, 3.685], [8.262, 6.225, 9.594], [6.139, 1.843, 0.213], [8.809, 4.143, 4.367], [7.353, 10.5, 0.299], [1.898, 6.808, 10.832], [7.474, 9.171, 5.835], [11.027, 5.935, 8.933], [8.262, 6.15, 2.409], [4.289, 7.765, 2.37], [6.5, 4.763, 0.13], [3.698, 5.155, 1.355], [9.246, 7.937, 7.749], [4.622, 9.24, 10.958], [11.087, 5.513, 3.175], [2.488, 9.012, 6.478], [1.778, 1.334, 4.452], [0.642, 10.832, 2.499], [1.845, 11.284, 8.448], [3.399, 5.003, 5.326], [7.055, 8.983, 2.93]]}}, "structure_relaxed_by_dft": {"cubic_cell_side_angstrom": 11.25, "positions_angstrom": {"B": [[1.939, 3.835, 3.001], [1.517, 4.398, 7.175], [8.83, 8.739, 10.111]], "Na": [[6.091, 4.338, 7.713], [3.174, 1.404, 1.568], [10.409, 2.535, 2.106], [6.364, 2.165, 3.479], [8.958, 0.43, 3.915]], "O": [[4.309, 6.283, 5.119], [0.615, 0.99, 8.043], [7.235, 5.648, 1.182], [7.748, 5.344, 3.76], [5.069, 1.957, 10.189], [0.668, 4.358, 2.444], [5.55, 0.349, 8.111], [2.972, 6.375, 9.618], [0.391, 9.163, 2.841], [0.579, 6.739, 3.616], [5.622, 1.32, 5.711], [5.464, 8.491, 3.111], [0.396, 1.185, 5.386], [6.457, 7.814, 5.778], [1.802, 8.315, 11.217], [2.359, 7.914, 7.657], [1.303, 3.158, 6.668], [10.208, 4.775, 4.462], [8.117, 3.821, 5.898], [10.62, 7.019, 7.759], [4.466, 3.691, 5.37], [4.783, 6.796, 7.587], [9.266, 8.987, 8.837], [3.04, 3.769, 1.993], [6.951, 10.274, 6.756], [1.52, 8.586, 5.193], [1.32, 10.258, 9.601], [6.957, 3.251, 0.191], [7.554, 9.661, 4.28], [4.046, 8.805, 5.949], [9.997, 2.491, 7.091], [7.283, 2.116, 7.754], [5.363, 1.593, 1.584], [2.829, 8.153, 2.931], [3.065, 0.767, 8.984], [8.011, 6.829, 8.013], [3.044, 1.414, 5.401], [2.352, 4.683, 4.112], [2.366, 5.898, 0.766], [7.179, 10.172, 1.856], [8.607, 2.801, 3.504], [10.59, 0.399, 2.534], [4.501, 8.046, 0.756], [4.823, 4.805, 0.245], [8.928, 8.556, 6.235], [4.383, 6.098, 2.42], [8.113, 1.009, 5.872], [2.162, 10.411, 7.033], [9.757, 5.846, 2.136], [7.94, 7.721, 2.55], [4.289, 2.562, 7.637], [8.464, 7.456, 10.498], [1.273, 10.791, 0.966], [6.871, 5.349, 9.879], [6.132, 9.712, 10.754], [8.723, 9.772, 10.988], [2.566, 5.127, 6.685], [1.829, 11.198, 3.508], [7.3, 0.754, 11.18], [0.408, 6.411, 10.216], [1.683, 2.456, 3.362], [9.535, 5.245, 9.388], [4.289, 8.589, 9.382], [3.53, 10.309, 11.169], [0.706, 4.816, 8.184]], "Si": [[4.541, 1.385, 8.787], [8.452, 2.4, 6.646], [1.938, 9.915, 11.055], [4.927, 7.44, 6.068], [4.3, 2.204, 6.028], [6.672, 0.667, 6.885], [0.229, 1.95, 6.811], [3.607, 7.387, 8.553], [1.353, 8.144, 3.634], [8.205, 6.186, 9.501], [6.11, 1.848, 0.226], [8.686, 4.128, 4.368], [7.356, 10.444, 0.267], [1.878, 6.763, 10.77], [7.449, 9.109, 5.802], [10.968, 5.863, 8.867], [8.173, 6.135, 2.402], [4.266, 7.712, 2.338], [6.437, 4.758, 0.115], [3.657, 5.103, 1.349], [9.242, 7.866, 7.647], [4.641, 9.165, 10.842], [10.98, 5.45, 3.174], [2.486, 8.959, 6.416], [1.731, 1.278, 4.436], [0.596, 10.734, 2.471], [1.804, 11.215, 8.396], [3.395, 4.94, 5.268], [7.007, 8.972, 2.915]]}}, "run_times": ["melt and quench on the learned potential PET-MAD-S 1.6 (with VASP's single points, to correct its pressure), 6 runs (98 to 102 atoms): 5,815 to 9,547 s each on 4 vCPUs (AMD EPYC).", "r²SCAN+rVV10 relaxation in VASP, 6 runs (98 to 102 atoms): 275 to 2,657 s each on 16 vCPUs (AMD EPYC, Intel Xeon).", "r²SCAN response to a field in VASP, 4 runs (98 to 102 atoms): 1,157 to 1,918 s each on 16 vCPUs (AMD EPYC).", "r²SCAN response to a field in VASP (again, by damped steps, as the Born charges had missed their sum rule), 3 runs (99 to 102 atoms): 965 to 1,435 s each on 16 vCPUs (Intel Xeon).", "r²SCAN+rVV10 force constants in VASP, 4 runs (98 to 102 atoms): 546 to 1,412 s each on 16 vCPUs (AMD EPYC, Intel Xeon).", "r²SCAN+rVV10 elastic constants in VASP, 6 runs (98 to 102 atoms): 1,599 to 2,388 s each on 16 vCPUs (AMD EPYC, Intel Xeon).", "HSE06 levels in VASP, 4 runs (98 to 102 atoms): 125 to 173 s each on 16 vCPUs (AMD EPYC).", "r²SCAN optical spectrum in VASP, 4 runs (98 to 102 atoms): 533 to 931 s each on 16 vCPUs (AMD EPYC)."]}